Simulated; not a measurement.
{"formula": "LaScMg4", "space_group": "Cm", "property": "relaxed structure and formation energy", "method": {"name": "r²SCAN", "program": "dft", "known_error": "On alloys and other crystals with few anions or none in our tests, it missed measured formation enthalpies by 0.05 eV per atom and volumes by 1.5% on average. Its competing phases and elements may have used any of our builds. Put on one zero, their energies agreed within 0.13 meV per atom in nine of ten, but about one magnetic run in fifty ended in another state."}, "notes": ["A learned potential took the relaxation's first steps, and DFT finished it. No distortion of lower symmetry was looked for, except any that an order of spins or orbitals brings, so the crystal may be unstable against one.", "The hull is built from a list of measured and predicted phases of these elements, in the same method. Most of those were relaxed by a learned potential and then loosely by DFT, which in a few left the potential's cell as it was.", "In our tests the cohesive energies of 22 transition metals missed by 0.4 eV per atom on average, and a compound carries its elements' errors in proportion.", "The states at the Fermi level are averaged over about 0.1 eV.", "A label such as Mg1 counts that element's sites, in the structure's order.", "The formation energy is relative to double hcp La, hcp Sc (ferromagnetic in r²SCAN, unlike the real metal; the moments lower that metal by about 40 meV per Sc atom) and hcp Mg.", "Our list of phases has no other structure of this formula, so none was compared."], "caution": "Some of these results are doubtful; see the notes after them.", "structure": {"cell": {"a": 12.656, "b": 3.285, "c": 9.048, "beta": 124.2}, "sites": [["La", "2a", 0, 0, 0], ["Sc", "2a", 0.2059, 0, 0.6549], ["Mg", "2a", 0.4663, 0, 0.3184], ["Mg", "2a", 0.4803, 0, 0.6569], ["Mg", "2a", 0.7401, 0, -0.0026], ["Mg", "2a", 0.7512, 0, 0.3692]], "relaxed_in": "r²SCAN", "before_relaxation": {"source": "a calculated one from the Alexandria database", "space_group": "Cm", "cell": {"a": 12.667, "b": 3.287, "c": 9.048, "beta": 124.29}, "sites": [["La", "2a", 0, 0, 0], ["Sc", "2a", 0.2097, 0, 0.6618], ["Mg", "2a", 0.4715, 0, 0.3218], ["Mg", "2a", 0.4815, 0, 0.6583], ["Mg", "2a", 0.7425, 0, 0.0033], ["Mg", "2a", 0.7504, 0, 0.3701]]}}, "values": {"formation_energy_eV_per_atom": -0.009, "energy_above_hull_meV_per_atom": 105, "cohesive_energy_eV_per_atom": 2.48, "band_gap_eV": 0.0, "states_at_fermi_level_per_eV_per_atom": 0.67, "unenhanced_sommerfeld_coefficient_mJ_per_K2_per_mol_of_atoms": 1.59, "density_g_per_cm3": 3.0, "volume_Å3_per_atom": 25.93, "magnetic_order": "ferromagnetic", "kind_of_order_is_decided_in_this_method": false, "net_moment_μB_per_formula_unit": 0.29, "dimensions_of_bonding": 3, "is_polar": true, "nearest_neighbours_Å": {"Mg–Mg": 2.97, "La–Mg": 3.28, "Sc–Mg": 3.28}, "neighbours": {"La": "9 Mg at 3.28 to 3.54 Å, 2 La at 3.29 Å and 2 Sc at 3.64 Å", "Sc": "9 Mg at 3.28 to 3.46 Å, 2 Sc at 3.29 Å and 2 La at 3.64 Å", "Mg1": "8 Mg at 2.97 to 3.42 Å, 2 Sc at 3.28 Å and 2 La at 3.54 Å [anticuboctahedron]", "Mg2": "6 Mg at 2.97 to 3.29 Å, 3 Sc (2 at 3.30 and 1 at 3.46 Å) and 2 La at 3.40 Å", "Mg3": "6 Mg (1 at 2.99, 2 at 3.16 and 3 at 3.29 Å), 3 La (1 at 3.28 and 2 at 3.47 Å) and 2 Sc at 3.31 Å", "Mg4": "8 Mg at 3.06 to 3.42 Å, 2 Sc at 3.37 Å and 2 La at 3.47 Å [anticuboctahedron]"}, "lowest_mixture_of_other_formulas": [{"formula": "LaMg3", "space_group": "Fm-3m", "share_of_atoms": 0.667, "formation_energy_eV_per_atom": -0.152, "structure_is_from": "the Materials Project"}, {"formula": "ScMg", "space_group": "Pm-3m", "share_of_atoms": 0.333, "formation_energy_eV_per_atom": -0.039, "structure_is_from": "the Materials Project"}], "energy_above_that_mixture_meV_per_atom": 105}, "notes_on_the_results": {"notes": ["The magnetic order is undecided, since the lowest states are too close to rank with confidence. DFT often gives a metal weak moments that the real one lacks, so this one's may not be real."]}, "run_times": {"relaxation_and_ground_state": ["The learned potential PET-MAD, first guess at the structure, which DFT may not use (6 atoms): 9 s on 4 vCPUs (AMD EPYC).", "r²SCAN single point, 8 runs (6 atoms): from 21 s (216 k-points, light settings) to 2.0 min (288 k-points, spin-polarised, light settings) on 4 vCPUs (Intel Xeon), summing to 8.4 min.", "r²SCAN single point, 6 runs (spin-polarised): from 11 s (12 atoms, 144 k-points, light settings) to 71 s (6 atoms, 648 k-points) on 16 vCPUs, summing to 3.5 min.", "r²SCAN relaxation (6 atoms, 240 k-points, spin-polarised, 5 steps): 54 s on 16 vCPUs (Intel Xeon).", "r²SCAN single point with band energies (6 atoms, 648 k-points, bands at 377 k-points, spin-polarised): 1.7 min on 16 vCPUs (Intel Xeon).", "Together these used 2.2 vCPU-hours."]}}